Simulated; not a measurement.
{"formula": "CaYMg14", "space_group": "P-6m2", "property": "orbital make-up of the electronic states", "method": {"name": "r²SCAN, with Löwdin's projections of the states", "program": "our DFT code", "known_error": "In our tests on 61 crystals, our DFT code and VASP agreed within 0.05 eV on a centre and 1 point on a share nine times in ten, but another choice of orbitals often changes a share by 10 to 60% of itself, and typically moves a centre by 0.1 eV, or by 0.3 for an early metal's d and 0.7 for a metal's p."}, "notes": ["Our DFT code projects the states on free atoms' orbitals, made orthogonal by Löwdin's method, and our own script averages over energy, so counts and shares are approximate.", "A shell's centre is the mean energy of the middle 80% of its filled states, over all its element's atoms, and its marks are the means around their 10% and 90% points. Its count includes its share of the bonds, so a formally empty shell has one too.", "Energies are from the Fermi level, and states are counted down to −17 eV. A shell may have gaps between its marks, so its centre is a mean and needn't be a level. Weight in a distant band can pull a mark far out, and the centre too.", "Densities of states are of both spins, and are converged to about 5%, except beside narrow peaks and in dips. Those at the Fermi level are averaged over about 0.1 eV, so beside a steep edge they take in its tail.", "The empty d shell of Ca is projected on for the shares, and not for the counts.", "The d shells of Ca and Y are wide enough to take in part of the neighbours' states, so their weight in the filled states and at the Fermi level can be too high."], "caution": "Some of these results are doubtful; see the notes after them.", "structure": {"cell": {"a": 6.617, "c": 10.355}, "sites": [["Ca", "1a", 0, 0, 0], ["Y", "1b", 0, 0, 0.5], ["Mg", "2h", "1/3", "2/3", 0.2522], ["Mg", "3j", 0.503, 0.497, 0], ["Mg", "3k", 0.5044, 0.4956, 0.5], ["Mg", "6n", 0.8291, 0.1709, 0.2524]], "relaxed_in": "r²SCAN", "starting_structure": "a calculated one from the Alexandria database"}, "values": {"filled_shells": {"Y 4d": {"electrons_per_atom": 3.1, "centre_eV": -1.17, "lower_mark_eV": -3.1, "upper_mark_eV": -0.2}}, "states_at_the_fermi_level_per_eV_per_atom": 0.46, "mean_states_per_eV_per_atom_in_ranges_from_the_fermi_level": {"−1.5 to 0 eV": 0.49, "−0.3 to 0 eV": 0.48, "0 to 0.3 eV": 0.48, "0 to 1.5 eV": 0.53}, "shares_at_the_fermi_level_percent": {"Y 4d": 20, "Ca 3d": 9, "the rest": 71}, "states_at_the_fermi_level_per_eV_per_atom_of_its_element": {"Ca 3d": 0.68, "Y 4d": 1.5}}, "ground_state": {"method": "r²SCAN", "program": "our DFT code", "energy_above_hull_meV_per_atom": 56, "magnetic_order": "none"}, "notes_on_the_results": {"notes": ["Within 1.5 eV of the Fermi level the density of states, per eV and atom and averaged over about 0.1 eV, is highest (0.61) at +1.35 eV. Within 1.5 eV of the Fermi level it is lowest (0.41) at the lower end of that range.", "The rest of the states lies in shells that aren't named, such as most elements' outer s, or in no orbital, as between the atoms. At the Fermi level it is so large that the named shells are a poor description. Most metals' empty p shells aren't projected on, so their neighbours' counts and shares take in part of that weight.", "The remaining notes are on the crystal's structure and ground state.", "Learned potentials relaxed some other structures of this formula and put them higher, and DFT didn't calculate them, so one may still be lower."]}, "run_times": {"this_property": ["Our DFT code, r²SCAN single point with density of states, 2 runs (16 atoms, 144 k-points, 1,008-point k-mesh for the density of states): 41 to 43 s each on 16 vCPUs (AMD EPYC).", "Of these, the runs added for the analysis of the shells (methods run: r²SCAN) used 11 vCPU-minutes.", "Of these, the runs added for the analysis of the Fermi level (methods run: r²SCAN) used 11 vCPU-minutes.", "A calculation may also rest on runs that weren't added for it."]}}